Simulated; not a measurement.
{"formula": "Cs2S2", "space_group": "Immm", "property": "Bader charges", "method": {"name": "r²SCAN+rVV10, with Bader's analysis of the density", "program": "our DFT code", "known_error": "In our tests on over 100 crystals, our DFT code's and VASP's mean charges of an element differed by 0.01 e in the median, and by about 0.3 e at most, in perchlorates, where our DFT code's match a calculation with all the electrons."}, "notes": ["A Bader charge is not an oxidation state: in a salt it's usually smaller, and in an alloy it also counts how the atoms share the space.", "Our own script averages the atoms' charges, and gives any maximum of the density on a bond between two like atoms of a non-metal or metalloid to those atoms.", "The remaining notes are on the crystal's structure and ground state.", "A real form can lie above another if it is made at high pressure or temperature. DFT can also misrank two forms, as r²SCAN puts rutile above anatase, and hcp Co above bcc.", "The gap in r²SCAN+rVV10 is typically 20 to 30% too narrow, by our tests."], "caution": "The crystal's structure or ground state is in some doubt; see the notes after the results.", "values": {"mean_charges_e": {"Cs": 0.79, "S": -0.79}, "mean_basin_volumes_Å3": {"Cs": 39.6, "S": 35.4}}, "structure": {"cell": {"a": 5.091, "b": 7.387, "c": 8.821}, "sites": [["Cs", "4i", 0, 0, 0.2615], ["S", "4g", 0, 0.3571, 0]], "relaxed_in": "r²SCAN+rVV10", "starting_structure": "a measured one from the Crystallography Open Database"}, "ground_state": {"method": "r²SCAN+rVV10", "program": "our DFT code", "energy_above_hull_meV_per_atom": 12, "magnetic_order": "none"}, "notes_on_the_results": {"notes": ["The basins leave out 10% of the cell, where the density is under 0.001 electrons per bohr³.", "The remaining notes are on the crystal's structure and ground state.", "Its volume ends 6% smaller and its cell's c ends 8% shorter than in the measured structure from which it began, which is beyond the usual error.", "The crystal lies 12 meV per atom above another structure of this formula, one built by analogy with a form of CsTe, in space group Pbam."]}, "run_times": {"this_property": ["Our DFT code, r²SCAN+rVV10 single point with Bader charges (4 atoms, 288 k-points): 13 s on 4 vCPUs (AMD EPYC)."]}}